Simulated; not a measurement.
{"formula": "SrSeO4", "space_group": "P2_1/c", "property": "point defect", "of": {"defect": "Y on Sr's site"}, "method": {"name": "r²SCAN supercell at one k-point, searched from several starting structures in PBEsol, corrected for its size, and set against HSE06's band edges", "program": "VASP 6.6.1, with our DFT code for the band edges and the permittivity, and pydefect 0.10.1 for the correction"}, "notes": ["Charges from +1 to −1 were calculated, in a supercell of 72 atoms whose images lie 10.1 Å apart. There, at one mean-value k-point, away from Γ, VASP relaxed eleven defect structures with PBEsol, and then, with r²SCAN, the best at each charge that the defect held. A relaxation stops, often at its first step in the second functional, once it is predicted to gain under 4 meV more in the first or 8 meV in the second, and that gain is counted. One that runs out of steps may have up to 50 meV left. The size correction (after Kumagai and Oba) uses a static permittivity of 7.4 to 9.6 by axis.", "This Y has its usual valence at a charge of +1, so at −1 the last electrons may be trapped on the host's atoms beside it. Only the nearest neighbours are listed, so longer bonds may be left out. Where Y has a partly filled d shell, its levels are less sure, since r²SCAN misplaces such a shell. HSE06 often makes so wide a gap too narrow, by a few tenths of an eV or, in the widest, by over 2 eV, so levels may lie further from one edge or both than is given, and one just inside the true gap may be missed. The edges' error also passes into the formation energies of charged states, and of those with a shallow or localised carrier.", "The remaining notes are on the crystal's structure and ground state.", "The gap in r²SCAN is typically 20 to 30% too narrow, by our tests."], "caution": "Some of these results are doubtful; see the notes after them.", "values": {"host_band_gap_eV": 5.96, "stable_charges": [1, -1], "transition_levels": [{"charges": "+1/-1", "above_valence_band_eV": 4.31, "below_conduction_band_eV": 1.65}], "formation_energy_with_fermi_level_at_valence_band_top_eV": {"+1": -2.38, "0": 2.09, "-1": 6.24}, "formation_energy_with_fermi_level_in_mid_gap_eV": 0.6, "growth_for_these_energies": {"chemical_potentials_from_elements_at_0_K_eV": {"Y": -8.37, "Sr": -6.33}, "in_equilibrium_with": ["solid SrSeO₃ from the Materials Project", "solid Y₂O₃ from the Materials Project", "solid Y₂(SeO₃)₃ (structure by analogy)"]}, "capture_of_a_carrier": {"charge_before": -1, "captures": "hole", "zero_phonon_line_eV": 4.15, "relaxation_energy_eV": 1.51, "mean_phonon_energy_meV": 49, "huang_rhys_factor": 30.9, "classical_barrier_to_nonradiative_capture_eV": 1.16, "emission_peak_if_radiative_eV": 2.64, "emission_width_at_300_K_eV": 0.74}}, "structure": {"cell": {"a": 6.871, "b": 7.355, "c": 8.665, "beta": 127.03}, "sites": [["Sr", "4e", 0.1787, 0.1567, 0.2795], ["Se", "4e", 0.3085, 0.665, 0.1935], ["O", "4e", 0.1165, 0.6621, 0.6148], ["O", "4e", 0.1913, 0.5047, 0.2469], ["O", "4e", 0.3287, 0.6099, 0.0194], ["O", "4e", 0.4108, 0.2152, 0.1241]], "relaxed_in": "r²SCAN", "starting_structure": "a measured one from the Crystallography Open Database"}, "ground_state": {"method": "r²SCAN", "program": "our DFT code", "energy_above_hull_meV_per_atom": 0, "magnetic_order": "none"}, "notes_on_the_results": {"notes": ["Aligned by the mean electrostatic potential, HSE06's valence-band top lies 0.84 eV below r²SCAN's, and its conduction-band bottom 0.48 eV above r²SCAN's, whose gap is 4.65 eV with the supercell's settings. Unless it is said below, a deep level stays put while those edges move, so its depth changes by that edge's shift.", "The level (+1/−1) takes more than one electron at once (negative U), and there the charge 0 lies 0.16 eV higher.", "At a charge of +1, it has 9 O at 2.37 to 3.01 Å, where Sr had 9 O at 2.57 to 2.99 Å. At a charge of −1, it has 8 O at 1.99 to 2.78 Å, where Sr had 9 O at 2.57 to 2.99 Å (of which 1 O is now 3.26 Å away), and lies 0.3 Å off the site, and 2 O atoms have moved 0.6 to 0.8 Å off their sites.", "By these energies the crystal can't form from O₂ at 1000 K and 1 bar (−1.10 eV for O), so the growth that needs the least of that gas is taken, whether or not it is the best.", "At a charge of −1 the defect can capture a hole from the valence-band top, which frees 4.15 eV. The atoms then move, by 3.8 amu^½ Å in mass-weighted distance, and give 1.51 eV to phonons, so the emission peaks at 2.64 eV. Of that relaxation, 0.38 eV is the correction for the cell's size, mostly for the ions' polarisation beyond it. The motion and its forces are only those within the cell. By the forces that set off that motion, the phonons' mean energy is 49 meV, and so the Huang–Rhys factor is 31. That makes the band 0.64 eV wide at half its height in the cold, and 0.74 eV at 300 K. The two states' parabolas cross 1.2 eV up, which is the classical barrier to capture without light. Any error in HSE06's gap passes into these energies. This capture is at the level (0/−1), 4.15 eV above the valence-band top and 1.82 eV below the conduction-band bottom. That isn't among the levels above, since the state at a charge of 0 misses being stable by 0.16 eV where it comes nearest. In that state, with one unpaired electron and 87% of the atoms' spin on two O and one Se, it has 8 O at 2.22 to 2.62 Å, where Sr had 9 O at 2.57 to 2.99 Å (of which 1 O is now 3.22 Å away). Stiff modes rule the phonons' mean energy, so the Huang–Rhys factor is a lower bound. The hole is taken from its band's edge, though by this method it first traps itself in this crystal, by 1.01 eV, which would lower the zero-phonon line by as much. In our tests in GaN, this method's emission peaks were 0.15 to 0.9 eV too low.", "With the Fermi level less than 2.38 eV above the valence-band top its energy is below zero, so it would form until it had pushed the Fermi level back."], "on_the_method": {"known_error": "Twenty donors' levels were 0.15 eV from measured ones on average, but the seven deeper than 0.1 eV were 0.4 off and the worst 1.4; formation energies were 0.5 eV off for Schottky and Frenkel pairs, nearly all in halides, and a like calculation of neutral oxygen vacancies was 0.8 eV off."}}, "run_times": {"this_property": ["Our DFT code, r²SCAN single point (24 atoms, 36 k-points): 11 s on 4 vCPUs (AMD EPYC).", "Our DFT code, HSE06 single point with band energies (24 atoms, 20 k-points, bands at 1 k-point): 1.7 min on 16 vCPUs (Intel Xeon).", "Our DFT code, r²SCAN single point with band energies (24 atoms, 60 k-points, bands at 4 k-points): 24 s on 4 vCPUs (Intel Xeon Platinum 8488C).", "Our DFT code, r²SCAN DFPT Γ-point phonons, permittivity and Born charges with their ground state (24 atoms, 36 k-points, further k-points of its own for the field's response): 53 s on 16 vCPUs (AMD EPYC).", "pydefect, finite-size charge corrections, 11 runs: 2 to 5 s each on 4 vCPUs, summing to 38 s.", "Its runs, timed or not, include those on the perfect crystal, and any on an element, but not those behind its hull of competing phases."]}}